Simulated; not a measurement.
{"formula": "HgCd7Te8", "space_group": "F-43m", "property": "relaxed structure and formation energy", "method": {"name": "r²SCAN+rVV10", "program": "dft", "known_error": "On compounds with a large volume per atom in our tests, it missed measured formation enthalpies by 0.06 eV per atom and volumes by 1.7% on average. Its competing phases and elements may have used one too. Put on one zero, their energies agreed within 0.13 meV per atom in nine of ten, but about one magnetic run in fifty ended in another state."}, "notes": ["A learned potential took the relaxation's first steps, and DFT finished it. No distortion of lower symmetry was looked for, except any that an order of spins or orbitals brings, so the crystal may be unstable against one.", "The values with spin–orbit coupling rest on a further run, with no atom moved. All the others leave it out.", "The hull is built from a list of measured and predicted phases of these elements, in the same method. Most of those were relaxed by a learned potential and then loosely by DFT, which in a few left the potential's cell as it was.", "A label such as Cd1 counts that element's sites, in the structure's order.", "The formation energy is relative to solid Hg, hcp Cd and trigonal Te.", "Our list of phases has no other structure of this formula, so none was compared.", "Without spin–orbit coupling, a narrow gap in r²SCAN+rVV10 of a compound of Sb, Te, Hg or Tl can be too wide as well as too narrow.", "With spin–orbit coupling a gap in r²SCAN+rVV10 is usually too narrow, so it needn't be nearer the real one than the gap without."], "caution": "Some of these results are doubtful; see the notes after them.", "structure": {"cell": {"a": 13.037}, "sites": [["Hg", "4a", 0, 0, 0], ["Cd", "4b", 0.5, 0.5, 0.5], ["Cd", "24g", 0.0003, 0.25, 0.25], ["Te", "16e", 0.375, 0.375, 0.375], ["Te", "16e", 0.8747, 0.8747, 0.8747]], "relaxed_in": "r²SCAN+rVV10", "before_relaxation": {"source": "an ordered model of a disordered alloy, made by putting other elements into a structure from the Materials Project or the Crystallography Open Database and relaxing it with the learned potential PET-OMat", "space_group": "F-43m", "cell": {"a": 13.266}, "sites": [["Hg", "4a", 0, 0, 0], ["Cd", "4b", 0.5, 0.5, 0.5], ["Cd", "24g", 0.0004, 0.25, 0.25], ["Te", "16e", 0.375, 0.375, 0.375], ["Te", "16e", 0.8746, 0.8746, 0.8746]]}}, "values": {"formation_energy_eV_per_atom": -0.47, "energy_above_hull_meV_per_atom": 2, "cohesive_energy_eV_per_atom": 2.35, "band_gap_eV": 0.86, "density_g_per_cm3": 6.02, "volume_Å3_per_atom": 34.62, "magnetic_order": "none", "formation_energy_with_spin_orbit_eV_per_atom": -0.466, "band_gap_with_spin_orbit_eV": 0.61, "dimensions_of_bonding": 3, "is_polar": false, "nearest_neighbours_Å": {"Cd–Te": 2.82, "Hg–Te": 2.83}, "neighbours": {"Hg": "4 Te at 2.83 Å [HgTe₄ tetrahedron]", "Cd1": "4 Te at 2.82 Å [CdTe₄ tetrahedron]", "Cd2": "4 Te at 2.82 Å [CdTe₄ tetrahedron]", "Te1": "4 Cd at 2.82 Å", "Te2": "3 Cd at 2.82 Å and 1 Hg at 2.83 Å"}, "lowest_mixture_of_other_formulas": [{"formula": "CdTe", "space_group": "F-43m", "share_of_atoms": 0.875, "formation_energy_eV_per_atom": -0.517, "structure_is_from": "the Materials Project"}, {"formula": "HgTe", "space_group": "F-43m", "share_of_atoms": 0.125, "formation_energy_eV_per_atom": -0.161, "structure_is_from": "the Materials Project"}], "energy_above_that_mixture_meV_per_atom": 2}, "notes_on_the_results": {"notes": ["Through its 4 Te, Hg shares corners with 12 Cd. Through its 4 Te, Cd1 shares corners with 12 Cd (Cd–Te–Cd 110°). Through its 4 Te, Cd2 shares corners with 2 Hg and 10 Cd (Cd–Te–Cd 109 to 110°).", "No moments survive from a start with parallel spins.", "Whether the band gap is direct is left open, since the calculated cell is nearly 8 copies of a smaller one, whose bands it folds together.", "Its band edges weren't searched for again with spin–orbit coupling, so its gap with that may be too wide."]}, "run_times": {"relaxation_and_ground_state": ["The learned potential PET-MAD, first guess at the structure, which DFT may not use (16 atoms): 11 s on 4 vCPUs (AMD EPYC).", "r²SCAN+rVV10 single point, 3 runs (16 atoms): from 12 s (3×3×3 k-mesh) to 25 s (16 k-points, spin-polarised) on 4 vCPUs (AMD EPYC), summing to 50 s.", "r²SCAN+rVV10 relaxation (16 atoms, 4×4×4 k-mesh, 5 steps): 13 s on 16 vCPUs (AMD EPYC).", "r²SCAN+rVV10 single point with band energies (16 atoms, 4×4×4 k-mesh, bands at 20 k-points): 18 s on 16 vCPUs (AMD EPYC).", "r²SCAN+rVV10 single point with band energies (16 atoms, 4×4×4 k-mesh, bands at 2 k-points): 19 s on 4 vCPUs (AMD EPYC).", "r²SCAN+rVV10+SOC single point with band energies (16 atoms, 3×3×3 k-mesh, bands at 5 k-points): 18 s on 16 vCPUs (AMD EPYC).", "Together these used 18 vCPU-minutes."]}}